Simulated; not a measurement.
{"series": "on amorphous SiO₂ with 4.1 OH per nm²: SiMe₂(NMe₂)₂ loses one NMe₂ after another, the first as it arrives from the gas", "what_changes": "the number of ligands already lost", "about": "These values are gathered from the members' own records, and the series may have further members that aren't given here. A pair of members is compared in the methods that have both. The methods disagree on it if two put it in opposite orders, each by more than any stated margin, and it's otherwise too close to tell if one is within that margin. Signs are counted likewise. A percentage is null where the mean size is within the margin. Agreement between methods doesn't show that they're right.", "quantities": [{"quantity": "the reaction energy, in eV", "methods_and_checks": [{"for": ["0"], "about": "Plane-wave PAW DFT on slabs in the DFT code, with no zero-point terms. A learned potential proposed the structures, r²SCAN+rVV10 converged them, and any other method is a single point on those. This sort of step missed our check against measurements. Against 4 measured apparent activation energies, of silanes with silica's OH and of water with Al–CH₃, with zero-point terms added, r²SCAN+rVV10 was off by 0.27 eV on average (31% of their mean size), and too low in 2. On the same structures the error was 0.26 eV (30%) in HSE06-D3(BJ), 0.28 eV (33%) in rev-vdW-DF2, 0.48 eV (56%) in RPBE. Of 5 differences over 0.3 eV between those cases, r²SCAN+rVV10 had the right sign in 3, and was off by 0.45 eV (55%) on average. One reference was measured in supercritical CO₂, and one is our slope through two measured rates. No barrier of a metal precursor, or on a nitride, was checked. As a rough test of energies, one molecule's ligand exchanges in r²SCAN+rVV10 released this share of a whole cycle's measured heat, which includes the film's condensation: 72% for Al₂O₃. RPBE has no dispersion term, so can put a state that dispersion binds, as it does a large adsorbed molecule, far too high. The methods' agreement is therefore also counted without it."}, {"for": ["1"], "about": "Plane-wave PAW DFT on slabs in the DFT code, with no zero-point terms. A learned potential proposed the structures, r²SCAN+rVV10 converged them, and any other method is a single point on those. This sort of step missed our check against measurements. Against 4 measured apparent activation energies, of silanes with silica's OH and of water with Al–CH₃, with zero-point terms added, r²SCAN+rVV10 was off by 0.27 eV on average (31% of their mean size), and too low in 2. On the same structures the error was 0.26 eV (30%) in HSE06-D3(BJ), 0.28 eV (33%) in rev-vdW-DF2, 0.48 eV (56%) in RPBE. Of 5 differences over 0.3 eV between those cases, r²SCAN+rVV10 had the right sign in 3, and was off by 0.45 eV (55%) on average. One reference was measured in supercritical CO₂, and one is our slope through two measured rates. No barrier of a metal precursor, or on a nitride, was checked. As a rough test of energies, one molecule's ligand exchanges in r²SCAN+rVV10 released this share of a whole cycle's measured heat, which includes the film's condensation: 72% for Al₂O₃. RPBE has no dispersion term, so can put a state that dispersion binds, as it does a large adsorbed molecule, far too high. The methods' agreement is therefore also counted without it. A value “on a cluster” is a hybrid's on the slab, corrected to the named method on a cluster that is cut from it, and so isn't independent of that hybrid's."}], "members": [{"member": "0", "note": "Its own record lists a doubt. Its largest rise ends at a product far above its lowest. It lies at whichever site of one amorphous patch its own search chose, so a difference from another member can be that of their sites.", "r²SCAN+rVV10": -1.47, "HSE06-D3(BJ)": -1.49, "rev-vdW-DF2": -1.4, "RPBE": -0.87, "ωB97M-V": -1.41}, {"member": "1", "note": "Its own record lists a doubt. Its first exchange was kept to paired silanols, and so may be at another site than that exchange's own record has. It lies at whichever site of one amorphous patch its own search chose, so a difference from another member can be that of their sites.", "r²SCAN+rVV10": 0.24, "CCSD(T) on a cluster": 0.19, "HSE06-D3(BJ)": 0.27, "rev-vdW-DF2": 0.26, "RPBE": -0.32, "ωB97M-V": 0.21}], "agreement": {"margin": 0.03, "all methods but RPBE and CCSD(T) on a cluster": {"on_each_member's_sign": {"agree": 2, "disagree": 0}, "on_each_pair's_order": {"agree": 1, "disagree": 0}}, "all methods": {"on_each_member's_sign": {"agree": 1, "disagree": 1}, "on_each_pair's_order": {"agree": 1, "disagree": 0}}, "HSE06-D3(BJ) against r²SCAN+rVV10": {"on_each_member's_sign": {"agree": 2, "disagree": 0}, "on_each_pair's_order": {"agree": 1, "disagree": 0}, "mean_difference": 0.005, "mean_absolute_difference_as_percent_of_the_mean_size": 2.9, "mean_absolute_difference_in_changes_between_members_as_percent_of_their_mean_size": 2.9}, "rev-vdW-DF2 against r²SCAN+rVV10": {"on_each_member's_sign": {"agree": 2, "disagree": 0}, "on_each_pair's_order": {"agree": 1, "disagree": 0}, "mean_difference": 0.045, "mean_absolute_difference_as_percent_of_the_mean_size": 5.3, "mean_absolute_difference_in_changes_between_members_as_percent_of_their_mean_size": 2.9}, "ωB97M-V against r²SCAN+rVV10": {"on_each_member's_sign": {"agree": 2, "disagree": 0}, "on_each_pair's_order": {"agree": 1, "disagree": 0}, "mean_difference": 0.015, "mean_absolute_difference_as_percent_of_the_mean_size": 5.3, "mean_absolute_difference_in_changes_between_members_as_percent_of_their_mean_size": 5.3}, "RPBE against r²SCAN+rVV10": {"on_each_member's_sign": {"agree": 1, "disagree": 1}, "on_each_pair's_order": {"agree": 1, "disagree": 0}, "mean_difference": 0.02, "mean_absolute_difference_as_percent_of_the_mean_size": 67.8, "mean_absolute_difference_in_changes_between_members_as_percent_of_their_mean_size": 67.8}}}]}